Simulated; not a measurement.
{"formula": "ZrCoAs", "space_group": "Pnma", "property": "band gap", "method": {"name": "HSE06, without phonons or spin–orbit coupling", "program": "dft", "known_error": "In our tests HSE06 closed several narrow gaps, of up to 0.3 eV, and an optical one of 0.75 eV. A zero can also be false where the real crystal has a lower symmetry."}, "notes": ["The run keeps the crystal's symmetry, so it could miss a gap that needs orbitals or charges to order.", "The remaining notes are on the crystal's structure and ground state.", "r²SCAN puts the magnetic metals Cr, Fe and Co too low in energy beside many of their compounds, so one that has been made can seem unstable, most of all where that element is among its competing phases."], "caution": "The crystal's structure or ground state is in some doubt; see the notes after the results.", "values": {"band_gap_eV": 0.0, "sizes_of_the_largest_moments_within_atomic_spheres_μB": {"Co": 1.23}}, "structure": {"cell": {"a": 6.517, "b": 3.842, "c": 7.223}, "sites": [["Zr", "4c", 0.0158, 0.25, 0.1891], ["Co", "4c", 0.137, 0.25, 0.5628], ["As", "4c", 0.271, 0.25, 0.888]], "relaxed_in": "r²SCAN", "starting_structure": "a calculated one from the Materials Cloud three-dimensional crystals database, as copied in the data set Massive Atomic Diversity"}, "ground_state": {"method": "r²SCAN", "program": "dft", "energy_above_hull_meV_per_atom": 35, "band_gap_eV": 0.0, "magnetic_order": "antiferromagnetic", "kind_of_order_is_decided_in_this_method": false}, "notes_on_the_results": {"notes": ["The valence and conduction bands overlap, by at least 0.68 eV.", "The remaining notes are on the crystal's structure and ground state.", "The crystal lies 35 meV per atom above another structure of this formula, one built by analogy with a form of ZrIrAs, in space group F-43m.", "The magnetic order is undecided, since the lowest states are too close to rank with confidence. DFT often gives a metal weak moments that the real one lacks, so this one's may not be real.", "The ground state's bands, in r²SCAN, touch or overlap only slightly, and that functional can close a real gap."]}, "run_times": {"this_property": ["HSE06 single point with band energies (12 atoms, 108 k-points, bands at 8 k-points, spin-polarised): 40 min on 16 vCPUs (Intel Xeon).", "HSE06 single point (12 atoms, 108 k-points, spin-polarised): 8.2 min on 16 vCPUs (Intel Xeon).", "Together these used 13 vCPU-hours."]}}